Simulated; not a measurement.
{"property": "core-level binding energies and their shifts (XPS)", "surface": "bare W(110)", "species": "Si2Cl6 (hexachlorodisilane), adsorbed whole. 4 of its Cl are each bonded to 1 W of the surface.", "structure_from": "r²SCAN+rVV10 in our DFT code relaxed it, after a search with a learned potential. It's the lowest structure found in which the adsorbate stays whole, but the search also met a lower product of a reaction. In that functional it lies at -0.87 eV from the clean slab and the free adsorbate.", "series": ["Core levels after adsorption of Si2Cl6 on the close-packed faces of bare metals, changing the metal", "Core levels after adsorption of Si2Cl6 on the metals, nitrides and oxides that meet in selective deposition, changing the surface"], "slab": "The slab was cut from the bulk crystal, with 4 atomic layers. The lowest 2 are held at the bulk's places. Here its cell has 64 W, 2 Si and 6 Cl in all, on 1.13 nm², which makes 0.88 of the added species per nm².", "definition": "A binding energy is the energy that takes one electron out of that atom's core shell, with the other electrons relaxed and the nuclei held, as in the main line of an X-ray photoelectron spectrum (XPS). It counts from the Fermi level. For a shift from a gas, the clean face's work function is added. A shift is this line less the other, so that a positive one is a higher binding energy. Its initial-state part is the change in the depth of the shell's Kohn–Sham level without a hole, and its final-state part is the rest, which is negative where the hole is better screened. Satellites, multiplets and vibrations are left out.", "method": "Plane-wave PAW DFT in VASP 6.6.1, in r²SCAN, RPBE and PBEsol, all on that one structure, with a cutoff of 450 eV, real-space projectors, Gaussian smearing of 0.15 eV, a Γ-centred 3×3 mesh, and the Coulomb kernel cut off across the vacuum. The PAW files are W_sv_GW, Si_GW and Cl_GW. Each energy is the difference of two self-consistent total energies, with and without the hole (ΔSCF). The hole is spherical and has no spin, and the rest of the core is frozen. The runs have no spin. The electron goes to the Fermi level. Our own classical correction, for a charge and its mirror image with the calculated dipole, takes out the repulsion of the hole's periodic images. Charges are Bader's, from critic2, and count the hole's own. They're only a rough guide to a shift, since a hole makes its atom's basin swell, and the border between two atoms of one element moves easily. So a species' gain of Bader electrons overstates what the hole draws from the slab, most of all where its atom is bonded to the surface. A bond here is a distance within about 0.4 Å of the sum of two covalent radii.", "scale": "The calculation gives only differences, so each functional is made to match one measured line of each element, which no shift depends on: Si 2p3/2 at 107.1 eV in SiH4 gas (our estimate from the 107.3 eV that Ozaki et al., 2016 give for Si 2p, which we take for the doublet's centre); Cl 2p3/2 at 207.39 eV in HCl gas (as given by Beach, 1985); W 4f7/2 at 31.4 eV from the Fermi level in tungsten (as given by the X-Ray Data Booklet).", "known_errors": "Our lab check was on faces of metals, clean and with atoms or small molecules. r²SCAN missed 19 measured shifts of the substrate's own top atoms by 0.07 eV on average, or 20% of their mean size (RPBE by 0.06 eV and PBEsol by 0.06 eV), and by 0.1 at most, and had the right sign in 15 of the 15 of 0.2 eV or more. It missed 34 binding energies by 0.20 eV on average, or 0.05% (RPBE by 0.26 eV and PBEsol by 0.27 eV), and by 0.7 at most. In a change of those from one species or surface to another it missed by 0.29 eV, or 23% of the changes' mean size. That met our own marks. It had no case like this one, with such a species on this sort of substrate, so these values' errors may be larger. On the molecules by which we chose the PAW files, r²SCAN's shifts differed on average from those of all-electron PySCF, whose whole core relaxes, by 0.18 eV for Si (7%; 6 molecules; 0.11 eV in the final-state part alone), 0.09 eV for Cl (3%; 7 molecules; 0.03 eV in the final-state part alone) and 0.07 eV for W (1%; 4 molecules; 0.03 eV in the final-state part alone). In tests on Al, Cu or Ru, a line moved by 0.02 eV on average and 0.07 at most with the holes twice as far apart, at the same coverage (6 holes, in PBEsol); by 0.01 eV on average and 0.02 at most with a finer k-mesh (6 holes, in PBEsol); by 0.04 eV on average and 0.14 at most with a cutoff of 600 eV and exact projectors (6 holes, in r²SCAN). At the top of a tall species the holes' distance moved one by 0.11 eV. No thicker slab of a metal was tested. No shift of a surface species from a free molecule was checked against measurements, and such a one also has the error of the face's vacuum level. The lines are for this coverage, and include the field of the species in the other cells. In three PBEsol tests outside metals, a quarter of the coverage moved a line by 0.14 to 0.37 eV, or 14 to 27% of the species' change to the vacuum level. A line also depends on its structure: bonds 0.02 Å shorter moved one molecule's Hf 4f by 0.22 eV.", "substrate": {"about": "Its own lines are of a hole in a supercell of 64 atoms of the bulk crystal, at the slab's calculated lattice. The scales' crystals have lattices of their own, so even a pure metal's line can differ a little from the one that sets its scale.", "binding_energy_eV": {"W 4f7/2": {"r²SCAN": 31.39, "RPBE": 31.39, "PBEsol": 31.39}}, "clean_face's_work_function_eV": {"r²SCAN": 4.92, "RPBE": 4.68, "PBEsol": 4.92}, "work_function_with_the_species_in_r²SCAN_eV": 3.85}, "lines": [{"line": "Si 2p3/2", "atom": "Si1", "which_is": "Si in Si2Cl6, bonded to 3 Cl and Si", "atoms_like_it_with_itself": 2, "bond_lengths_ang": {"Cl": [2.03, 2.06, 2.07], "Si": [2.33]}, "height_over_the_clean_face's_outermost_heavy_atom_ang": 3.7, "binding_energy_eV": {"r²SCAN": 102.64, "RPBE": 102.41, "PBEsol": 102.41}, "shifts": [{"from": "free Si2Cl6's Si bonded to 3 Cl and Si", "eV": {"r²SCAN": -1.63, "RPBE": -1.86, "PBEsol": -1.72}, "initial-state_part_in_r²SCAN_eV": 1.27, "final-state_part_in_r²SCAN_eV": -2.9}], "in_r²SCAN": {"bader_charge_without_and_with_the_hole_e": [2.11, 0.98], "species'_gain_of_bader_electrons_with_the_hole": 0.99, "correction_for_the_hole's_images_already_included_eV": 0.0}}, {"line": "Cl 2p3/2", "atom": "Cl2", "which_is": "Cl in Si2Cl6, bonded to Si, and to W of the surface", "atoms_like_it_with_itself": 4, "bond_lengths_ang": {"Si": [2.07], "surface W": [2.78]}, "height_over_the_clean_face's_outermost_heavy_atom_ang": 2.8, "binding_energy_eV": {"r²SCAN": 200.53, "RPBE": 200.42, "PBEsol": 200.4}, "shifts": [{"from": "free Si2Cl6's Cl bonded to Si", "eV": {"r²SCAN": -1.01, "RPBE": -1.23, "PBEsol": -1.11}, "initial-state_part_in_r²SCAN_eV": 1.63, "final-state_part_in_r²SCAN_eV": -2.64}], "in_r²SCAN": {"bader_charge_without_and_with_the_hole_e": [-0.76, -0.18], "species'_gain_of_bader_electrons_with_the_hole": 0.68, "range_of_the_like_atoms'_initial-state_shifts_from_this_one_eV": [0.0, 0.07], "correction_for_the_hole's_images_already_included_eV": 0.0}}, {"line": "Cl 2p3/2", "atom": "Cl3", "which_is": "Cl in Si2Cl6, bonded to Si", "atoms_like_it_with_itself": 2, "bond_lengths_ang": {"Si": [2.03]}, "height_over_the_clean_face's_outermost_heavy_atom_ang": 5.6, "doubt": "The hole draws much of an electron from the slab, although it lies over 4 Å above the surface. That state may be weak in a spectrum, whose main line would then lie higher.", "binding_energy_eV": {"r²SCAN": 200.66, "RPBE": 200.49, "PBEsol": 200.45}, "shifts": [{"from": "free Si2Cl6's Cl bonded to Si", "eV": {"r²SCAN": -0.88, "RPBE": -1.16, "PBEsol": -1.06}, "initial-state_part_in_r²SCAN_eV": 1.22, "final-state_part_in_r²SCAN_eV": -2.1}], "in_r²SCAN": {"bader_charge_without_and_with_the_hole_e": [-0.72, -0.09], "species'_gain_of_bader_electrons_with_the_hole": 0.87, "correction_for_the_hole's_images_already_included_eV": -0.07}}, {"line": "W 4f7/2", "atom": "W4", "which_is": "surface W bonded to 10 W, and to Cl of the species", "atoms_like_it_with_itself": 4, "bond_lengths_ang": {"W": "2.68 to 3.26", "species Cl": [2.82]}, "height_over_the_clean_face's_outermost_heavy_atom_ang": 0.0, "binding_energy_eV": {"r²SCAN": 31.2, "RPBE": 31.22, "PBEsol": 31.24}, "shifts": [{"from": "the substrate's own line", "eV": {"r²SCAN": -0.19, "RPBE": -0.17, "PBEsol": -0.15}, "initial-state_part_in_r²SCAN_eV": -0.01, "final-state_part_in_r²SCAN_eV": -0.18}], "in_r²SCAN": {"bader_charge_without_and_with_the_hole_e": [0.02, -0.55], "correction_for_the_hole's_images_already_included_eV": 0.0}}], "agreement_of_the_functionals": {"shifts_whose_sign_they_agree_on": 4, "shifts_whose_sign_they_disagree_on": 0, "their_mean_span": "0.19 eV, or 21% of the shifts' mean size"}, "clean_face's_top_atoms'_binding_energies_in_r²SCAN_eV": ["W bonded to 10 W, 0.0 Å deep: 31.16", "W bonded to 14 W, 2.2 Å deep: 31.40"], "structure": {"about": "In Å, with z along the outward normal. The atoms with lines are numbered, and the rest of the species and the slab's nearest atoms follow.", "cell_ang": [[10.951, 0.0, 0.0], [-3.65, 10.325, 0.0], [0.0, 0.0, 23.0]], "atoms": ["Si1 0.00 0.00 0.00", "Cl2 -0.92 1.60 -0.93", "Cl3 3.04 0.29 1.90", "W4 0.22 -1.24 -3.70", "Si 2.32 0.19 0.00", "Cl -0.49 -1.73 -1.01", "Cl -0.72 -0.11 1.90", "Cl 3.25 -1.41 -0.92", "Cl 2.81 1.91 -1.01", "W -0.66 -2.49 -5.90", "W 1.16 0.09 -5.87", "W 1.16 -3.81 -3.75", "W -2.52 -1.21 -3.76", "W 2.99 -1.21 -3.69", "W -0.66 1.39 -3.69", "W 2.10 1.42 -3.70", "W 2.07 -2.48 -5.89", "W -1.57 0.09 -5.89", "W -1.59 -3.80 -3.76", "W 4.84 1.40 -3.76"]}, "run_times": ["the ground state of a slab in VASP, in PBEsol and then RPBE and then r²SCAN (72 atoms): 7,118 s on 16 vCPUs (AMD EPYC).", "a core hole of a slab in VASP, in PBEsol and then RPBE and then r²SCAN, 4 runs (72 atoms): 4,171 to 8,231 s each on 16 vCPUs (AMD EPYC)."]}